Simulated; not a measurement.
{"property": "segregation of a dopant, solute or vacancy to a planar fault", "host": "Ru", "host_structure": "hcp", "fault": "I2 stacking fault on (0 0 0 1)", "guest": "Mg on a site of Ru", "series": ["Guests on sites of Ru at the I2 stacking fault on (0 0 0 1) in hcp Ru"], "definition": "A segregation energy is that of the cell with the guest at a site, less that with it at the reference, 11.8 Å from the fault's middle. A negative one means that the fault binds the guest.", "method": "r²SCAN, with plane waves and PAW, in a fixed periodic cell of 144 sites, in which the faults lie 26 Å apart and the guest 9.4 Å from its images. The learned potential PET-MAD, which knows no charge, relaxed 15 starts, with the guest or its neighbours pushed off each site. r²SCAN relaxed every atom, from each ideal site, keeping each start's symmetry. The plane waves faded out smoothly about a cutoff of 450 eV, with Gaussian smearing of 0.2 eV, and energies are taken to zero width. It was relaxed on 4×4×1 k-points, and its energy is on 7×7×2. The DFT code's search for lower electronic states ran on each final structure, on the coarser mesh, and included magnetic ones. PBEsol and RPBE repeated the main sites as single points on r²SCAN's structures, at 360 and 360 eV. The structures were scaled by 0.996 for PBEsol and 1.011 for RPBE, which brings the pure host to that functional's own volume. There is no spin–orbit coupling, and no vibration or temperature. Neighbours are listed out to 3.22 Å, or to 1.22 times the nearest one's distance if that is more.", "known_errors": "No segregation energy has been checked directly. The changes that they imply in an intrinsic fault's energy missed their check against four measured alloys of Cu and Ag, with 5 to 10% of solute: all fell, as measured, but the median error was 75% (8 mJ/m²), and the three of Cu fell too far. Wider or longer cells, or denser k-meshes, moved the energies of ten substitutional solutes in nonmagnetic elemental metals by 0.005 eV (5%) on average, and at most by 0.02. Larger cells weren't tried in compounds. A search with three times the starts and no symmetry changed one of 13 cases drawn at random, none of them an interstitial, by over 0.01 eV. That was Ni in TiN, by 0.06, which can leave its site in several directions. A metal's expansion is an estimate, corrected by the finer mesh's stress and a guessed stiffness, and can differ by 0.05 Å from its relaxed structure's.", "doubts": ["Some of these results are doubtful; see the notes after them."], "segregation_energy_on_the_site_nearest_the_fault's_middle_eV": {"r2SCAN": -0.559, "PBEsol": -0.545, "RPBE": -0.53}, "sites": [{"height_ang": -1.11, "segregation_energy_eV": {"r2SCAN": -0.559, "PBEsol": -0.545, "RPBE": -0.53}, "r2SCAN": {"without_the_guest": {"stacking": "cubic", "neighbours_ang": "3 Ru at 2.643, 6 Ru at 2.704, 3 Ru at 2.720", "bader_charge_e": -0.01}, "neighbours_ang": "2 Ru at 2.730, 4 Ru at 2.741, 6 Ru at 2.782", "move_off_the_site_ang": 0.08, "bader_charge_e": 1.59, "segregation_on_the_coarser_mesh_eV": -0.542}}, {"height_ang": -3.25, "segregation_energy_eV": {"r2SCAN": -0.119, "PBEsol": -0.109, "RPBE": -0.111}, "r2SCAN": {"without_the_guest": {"stacking": "hexagonal", "neighbours_ang": "3 Ru at 2.627, 3 Ru at 2.643, 6 Ru at 2.704", "bader_charge_e": 0.01}, "neighbours_ang": "1 Ru at 2.700, 2 Ru at 2.707, 3 Ru at 2.722, 6 Ru at 2.729", "move_off_the_site_ang": 0.06, "bader_charge_e": 1.6, "segregation_on_the_coarser_mesh_eV": -0.128}}, {"height_ang": -5.36, "segregation_energy_eV": {"r2SCAN": 0.074}, "r2SCAN": {"without_the_guest": {"stacking": "hexagonal", "neighbours_ang": "3 Ru at 2.627, 3 Ru at 2.648, 6 Ru at 2.704", "bader_charge_e": 0.0}, "neighbours_ang": "4 Ru at 2.684, 2 Ru at 2.687, 6 Ru at 2.733", "move_off_the_site_ang": 0.02, "bader_charge_e": 1.6, "segregation_on_the_coarser_mesh_eV": 0.054}}, {"height_ang": -9.63, "segregation_energy_eV": {"r2SCAN": -0.039}, "r2SCAN": {"without_the_guest": {"stacking": "hexagonal", "neighbours_ang": "6 Ru at 2.643, 6 Ru at 2.704", "bader_charge_e": 0.0}, "neighbours_ang": "6 Ru at 2.694, 6 Ru at 2.735", "move_off_the_site_ang": 0.01, "bader_charge_e": 1.6, "segregation_on_the_coarser_mesh_eV": -0.043}}, {"height_ang": -11.76, "role": "the reference", "stands_at_eV": 0.0, "r2SCAN": {"without_the_guest": {"stacking": "hexagonal", "neighbours_ang": "6 Ru at 2.641, 6 Ru at 2.704", "bader_charge_e": 0.0}, "neighbours_ang": "4 Ru at 2.690, 2 Ru at 2.695, 6 Ru at 2.734", "move_off_the_site_ang": 0.0, "bader_charge_e": 1.6}}], "change_in_the_fault's_energy_for_each_percent_of_those_sites_mJ_per_m2": {"about": "It's an estimate for dilute guests spread at random, with no segregation. One part sums the energies on the 6 atomic planes of Ru nearest the fault, and is uncertain by about 5.9, from the reference alone. The other is from the fault's own stress, as each per cent changes the lattice by +0.06%, taken as alike along all axes.", "r2SCAN": -28.5, "its_parts": {"from_the_sites": -30.6}}, "relaxation_volume_at_the_reference_from_the_cell's_pressure_r2SCAN_ang3": 2.4, "clean_fault_r2SCAN": {"energy_mJ_per_m2": 661, "expansion_along_the_normal_ang": 0.08, "volume_for_each_site_ang3": 13.54}, "perfect_crystal_r2SCAN": {"space_group": "P6_3/mmc (194)", "unstrained_cell_to_which_the_indices_refer": {"a_ang": 2.704, "b_ang": 2.704, "c_ang": 4.263, "alpha": 90.0, "beta": 90.0, "gamma": 120.0}, "bulk_modulus_at_fixed_shape_and_sites_GPa": 338}, "structures_r2SCAN": {"about": "The atoms are those nearest the guest, in Å from it, with z along the fault's normal.", "cell_ang": [[8.113, -4.684, 0.0], [0.0, 9.368, 0.0], [-1.352, -0.781, 25.654]], "at_a_height_of_-1.11_ang": ["Mg 0.000 0.000 0.000", "Ru 0.015 -1.617 2.199", "Ru -1.393 0.821 2.199", "Ru -1.349 -0.779 -2.252", "Ru 1.419 0.819 2.195", "Ru 0.009 1.571 -2.249", "Ru 1.365 -0.778 -2.249", "Ru 1.376 2.414 -0.077", "Ru 2.779 -0.015 -0.077", "Ru -1.403 -2.403 -0.078", "Ru 1.402 -2.403 -0.078", "Ru -2.782 -0.014 -0.078", "Ru -1.380 2.416 -0.078", "Ru -2.662 -1.537 2.129", "Ru 2.692 -1.539 2.127", "Ru 0.013 3.101 2.127", "Ru 0.009 -3.099 -2.208", "Ru -2.680 1.557 -2.208", "Ru 2.699 1.558 -2.211", "Ru 0.008 0.004 -4.331", "Ru -1.348 -0.778 4.283", "Ru 0.006 1.566 4.283", "Ru 1.360 -0.778 4.283", "Ru -1.314 -3.878 2.151", "Ru -4.015 0.801 2.151", "Ru 1.346 -3.880 2.149", "Ru -2.688 3.106 2.149", "Ru -0.001 4.683 -0.090", "Ru 4.055 -2.342 -0.090", "Ru 4.055 2.341 -0.090"], "at_the_reference": ["Mg 0.000 0.000 0.000", "Ru 1.364 0.788 2.179", "Ru 0.000 -1.576 2.180", "Ru -1.365 0.788 2.180", "Ru 1.360 0.785 -2.186", "Ru -0.003 -1.576 -2.186", "Ru -1.366 0.785 -2.186", "Ru -1.369 -2.364 -0.004", "Ru -2.732 -0.004 -0.004", "Ru 1.372 -2.365 -0.004", "Ru -1.363 2.371 -0.004", "Ru 1.363 2.371 -0.004", "Ru 2.735 -0.005 -0.004", "Ru 2.696 -1.558 2.120", "Ru -0.001 3.114 2.120", "Ru -2.698 -1.558 2.119", "Ru 2.691 -1.559 -2.128", "Ru -0.005 3.110 -2.128", "Ru -2.701 -1.559 -2.128", "Ru 0.001 0.001 4.248", "Ru -0.003 -0.002 -4.254", "Ru 2.703 3.120 -2.140", "Ru 4.054 0.781 -2.140", "Ru -1.350 -3.906 2.133", "Ru 1.350 -3.906 2.133", "Ru -4.057 0.784 2.133", "Ru -2.708 3.122 2.133", "Ru 1.347 -3.908 -2.140", "Ru -2.711 3.121 -2.140", "Ru 0.001 -4.681 -0.004"]}, "notes_on_the_results": {"doubts": ["The two farthest sites differ by 0.039 eV, or 7% of the largest energy near the fault, so the reference is that uncertain."]}, "run_times": ["r²SCAN relaxation of the perfect crystal, in the DFT code (2 atoms): 19 s on 8 vCPUs (AMD EPYC).", "r²SCAN relaxation of a fault, with single points of it and of the perfect crystal, in the DFT code (12 atoms): 246 s on 16 vCPUs (AMD EPYC).", "a search of a guest's sites and forms on the learned potential PET-MAD (144 atoms): 40 s on 16 vCPUs (Intel Xeon).", "r²SCAN runs of the wide cell without a guest, in the DFT code, 2 runs (144 atoms): 124 to 395 s each on 16 vCPUs (AMD EPYC).", "r²SCAN relaxation and single point of a guest at one site, in the DFT code, 5 runs (144 atoms): 2,123 to 2,602 s each on 16 vCPUs (AMD EPYC).", "PBEsol search for the perfect crystal's volume, in the DFT code (2 atoms): 7 s on 8 vCPUs (AMD EPYC).", "PBEsol single points on r²SCAN's structures, in the DFT code, 3 runs (144 atoms): 905 to 950 s each on 16 vCPUs (AMD EPYC).", "RPBE search for the perfect crystal's volume, in the DFT code (2 atoms): 9 s on 8 vCPUs (AMD EPYC).", "RPBE single points on r²SCAN's structures, in the DFT code, 3 runs (144 atoms): 898 to 952 s each on 16 vCPUs (AMD EPYC)."]}